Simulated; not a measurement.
{"formula": "Ba6Pt3Sb", "space_group": "P2_1/m", "property": "Mössbauer parameters", "of": {"nucleus": "121Sb"}, "method": {"name": "r²SCAN", "program": "dft", "known_error": "In our tests its isomer shifts missed 16 measured ones by 0.5 mm/s on average, and its quadrupole couplings missed 83 measured ones of various elements, three of them Sb's, by 10% in the median."}, "notes": ["The parameters are for atoms at rest. Velocities are for the γ ray of 37.13 keV. The coupling is eQVzz, for the ground level's tabulated quadrupole moment Q of −543 mb (Stone, IAEA, INDC(NDS)-0833, 2021).", "The isomer shift is against InSb, from the density at the nucleus by a straight line that is fitted to the measured shifts of 16 sites. In our tests that line put InSb itself at +0.47 mm/s, and not at zero. How well it ranks similar crystals hasn't been tested.", "Spin–orbit coupling is left out, which can move the gradients at and beside Pt and Sb. In our tests it moved some heavy elements' by next to nothing, and Bi's in Bi₂Se₃ by over half."], "values": {"sites": {"Sb": {"isomer_shift_mm_per_s": 0.95, "quadrupole_coupling_mm_per_s": 2.51, "Vzz_1e21_V_per_m2": -5.72, "asymmetry": 0.45, "Vzz_axis": "along b"}}}, "structure": {"cell": {"a": 12.887, "b": 4.735, "c": 13.299, "beta": 108.13}, "sites": [["Ba", "2e", 0.032, 0.25, 0.3935], ["Ba", "2e", 0.1034, 0.25, 0.9404], ["Ba", "2e", 0.3723, 0.25, 0.5382], ["Ba", "2e", 0.5785, 0.25, 0.9095], ["Ba", "2e", 0.7076, 0.25, 0.2421], ["Ba", "2e", 0.7777, 0.25, 0.7363], ["Pt", "2e", 0.0513, 0.25, 0.164], ["Pt", "2e", 0.3413, 0.25, 0.9153], ["Pt", "2e", 0.8157, 0.25, 0.5022], ["Sb", "2e", 0.4485, 0.25, 0.3008]], "relaxed_in": "r²SCAN", "starting_structure": "a calculated one from the Alexandria database"}, "ground_state": {"method": "r²SCAN", "program": "dft", "energy_above_hull_meV_per_atom": 36, "magnetic_order": "none"}, "notes_on_the_results": {"notes": ["By Löwdin's projections, Sb's valence shell holds 1.54 s and 3.92 p electrons, of which the p orbital along the axis of Vzz holds 1.33 electrons, and the two across it 1.30 each on average. These counts move charge from anions to cations, so they compare only between sites with like neighbours, and to about 0.03 electron. In our tests an imbalance of under 0.2 electron followed the gradient poorly. In a few test crystals an s electron was worth about −19 mm/s of shift, and a p electron +1."]}, "run_times": {"this_property": ["r²SCAN single point with electric field gradients, 2 runs (20 atoms): 36 s (264 k-points) and 1.9 min (120 k-points) on 16 vCPUs.", "r²SCAN single point (20 atoms, 120 k-points): 98 s on 16 vCPUs (Intel Xeon).", "Together these used 66 vCPU-minutes."]}}